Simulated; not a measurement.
{"material": "amorphous SiO₂/largely crystalline HfO₂ with an oxide layer of 75% Na and 25% Ta", "family": "dipole layers between amorphous silica and largely crystalline hafnia", "design": {"dopant": "Na", "codopant": "Ta", "share": 25}, "added_cations_1e14_per_cm2": {"Na": 5.44, "Ta": 1.81}, "method": "Learned potentials made this structure. NEP89 quenched the two films, and PET-MAD relaxed them, and then, with every mass set to 25 u, melted the middle of the stack at 5000 K, held it at 3200 K for 4.5 ps, cooled it to 1400 K in 9 ps and then to 100 K, and relaxed it. r²SCAN at 500 eV (PAW, Γ point, dipole correction) then relaxed it for up to 12 steps, towards 0.12 eV/Å. Atoms tagged 0 stayed where the potentials put them, and those tagged 2 moved as one body. The undoped stacks' and crystalline oxides' values were calculated beforehand in the DFT code, with the same PAW files. A threshold shift is the vacuum step of a blank, which is the same stack with a layer of HfO₂, less this stack's.", "check_against_measurements": "This method missed its check: for six elements, differences between mean shifts were 0.32 V off, where 0.25 was allowed and predicting no change gives 0.44. That supports a large change's direction, and not its size. The other quantities are unchecked. No measured shift was compared for Na.", "limits": "There is no silicon channel, gate metal or fixed charge, and the layer was put at the interface by hand. The potentials have no explicit long-range electrostatics. PET-MAD's energies favour large dipoles more than r²SCAN's do, so it probably exaggerates differences between layers. The slab's free faces can set its gap. The melt's height is fixed by an assumed volume for each oxide, which the added thickness mostly repeats.", "note": "This is one small glass. Its step scatters from glass to glass by 0.6 to 1.2 V, depending on the layer, so only the mean of many is a prediction. A state's shares are as the DFT code divides it among the atoms, and another division would give other shares.", "zero_of_the_shifts": "The blank only adds HfO₂ to HfO₂, which should shift nothing, yet its vacuum step lies 0.26 ± 0.05 V from that of the stack with no layer, for an unknown cause. So the zero of these shifts is unsure by about that much, and those from the blank were mostly more negative than the measured ones.", "threshold_shift_of_all_cells_V": {"mean": -1.334, "standard_error": 0.088, "cells": 127, "mean_from_the_stack_with_no_layer": -1.066}, "r2SCAN": {"vacuum_step_hafnia_less_silica_eV": 0.165, "slab_gap_eV": 3.555, "highest_filled_state_shares": {"Si": 0.0, "O": 0.94, "Hf": 0.03, "Na": 0.01, "Ta": 0.02}, "lowest_empty_state_shares": {"Si": 0.04, "O": 0.37, "Hf": 0.01, "Na": 0.01, "Ta": 0.56}, "threshold_shift_V": -1.765, "largest_force_left_eV_per_angstrom": 0.079, "dopants": {"Na": {"effective_coordination_number": 4.8, "oxygen_bond_angstrom": 2.407, "share_of_its_oxygens_on_Si": 0.38, "share_of_its_oxygens_on_Hf": 0.73}, "Ta": {"effective_coordination_number": 4.76, "oxygen_bond_angstrom": 1.918, "share_of_its_oxygens_on_Si": 0.5, "share_of_its_oxygens_on_Hf": 0.5}}, "Si_O_Si_bridges": 43, "oxygens_on_one_Si": 11, "O_O_bonds": 0}, "structure_from_the_learned_potentials": {"cell_angstrom": [10.5, 10.5, 28.0], "elements": "Si Si Si Si O Si O O O O O O O O Si O Si O O O O Si Si O Si O Si Si O Si O Si O O Si O O Si Si O Si O O O Si O Si O O O O O O O O Si O O O Si O O O O O O Si O O O Si O O O O Hf Hf Hf O O Hf O Hf O Hf O O Hf O O Hf Hf O O Hf Hf O O Hf Hf O O O O Hf O O Hf O Hf O O Hf O O O O O O O Hf O O O O Hf Hf O O O O O Hf Hf O O O O O O O O Hf Hf Na O Na O Na O O O Na Na O Ta Ta Na O O", "tags": "1011010101001010100110011001000000101001000111001101111100101101010111101222222221111221111221211111112211122121212122121112112122111222121222221111111111111111", "positions_angstrom": [[5.497, 1.299, 13.835], [0.029, 0.477, 6.012], [4.853, 1.356, 10.673], [2.239, 2.257, 9.718], [0.359, 4.674, 5.373], [10.146, 3.499, 10.505], [9.82, 3.483, 7.395], [8.744, 0.798, 12.193], [0.684, 6.24, 7.582], [7.24, 9.101, 11.728], [0.181, 1.954, 5.36], [3.672, 9.9, 7.664], [10.287, 7.186, 9.955], [10.15, 7.222, 5.384], [4.516, 3.891, 9.288], [7.643, 7.976, 5.462], [10.352, 5.981, 8.933], [6.54, 6.491, 7.26], [8.519, 3.264, 5.092], [5.339, 0.216, 9.602], [1.73, 7.982, 11.516], [5.299, 6.483, 8.272], [2.772, 0.63, 7.062], [3.47, 4.341, 15.204], [8.591, 10.001, 11.324], [7.267, 3.893, 7.314], [9.726, 9.904, 8.533], [1.878, 3.975, 15.141], [4.418, 3.445, 7.763], [9.18, 8.419, 5.888], [9.658, 9.838, 5.212], [4.358, 3.107, 6.193], [4.987, 6.878, 5.181], [2.139, 1.494, 8.291], [10.044, 4.101, 13.622], [1.559, 10.446, 6.22], [2.555, 10.055, 12.879], [0.732, 6.16, 5.952], [6.57, 6.749, 5.671], [5.202, 8.021, 8.878], [3.713, 6.039, 5.844], [9.44, 8.628, 7.507], [3.912, 6.239, 7.448], [5.391, 2.826, 10.168], [4.426, 9.444, 9.058], [4.369, 8.217, 12.477], [8.556, 4.02, 8.269], [9.779, 0.637, 7.456], [6.12, 10.257, 14.133], [9.703, 3.692, 12.028], [2.232, 6.563, 5.451], [0.752, 2.286, 10.398], [5.269, 5.333, 9.43], [9.876, 9.052, 11.726], [8.722, 3.224, 9.696], [0.433, 8.449, 10.667], [7.074, 5.351, 5.021], [8.817, 5.601, 8.592], [9.186, 3.07, 14.527], [9.993, 3.36, 5.783], [0.414, 4.73, 9.808], [3.22, 1.42, 10.708], [3.708, 4.437, 5.496], [0.573, 9.563, 9.437], [3.584, 1.677, 6.104], [1.162, 3.61, 13.673], [7.146, 3.866, 5.689], [2.95, 3.736, 9.728], [3.41, 9.287, 10.299], [8.581, 10.142, 9.671], [3.018, 8.933, 11.828], [5.812, 2.971, 5.459], [3.857, 2.852, 18.464], [0.656, 6.68, 22.926], [7.66, 6.68, 22.919], [4.159, 0.061, 21.448], [5.909, 2.725, 22.549], [7.659, 0.063, 21.45], [5.909, 4.196, 21.156], [9.411, 6.724, 20.963], [9.408, 2.725, 22.556], [0.884, 9.742, 15.333], [0.712, 9.683, 17.36], [7.921, 0.424, 19.163], [8.537, 6.508, 15.253], [5.91, 6.724, 20.963], [9.41, 4.196, 21.165], [4.273, 4.299, 17.186], [2.085, 8.177, 17.717], [1.496, 2.929, 16.322], [2.738, 10.381, 14.941], [7.66, 5.311, 21.446], [7.655, 3.873, 22.976], [0.547, 5.784, 19.211], [0.659, 5.313, 21.452], [7.863, 9.714, 17.355], [9.455, 5.975, 17.049], [5.32, 5.983, 17.027], [0.404, 4.407, 17.446], [2.434, 1.636, 18.837], [0.914, 5.22, 15.567], [5.879, 9.927, 17.331], [2.406, 1.476, 20.966], [2.408, 9.449, 21.165], [9.547, 1.622, 18.771], [0.712, 0.297, 19.237], [7.461, 4.926, 15.458], [0.657, 0.063, 21.452], [5.911, 1.473, 20.966], [5.93, 6.606, 18.81], [2.405, 6.727, 20.968], [9.682, 0.464, 17.153], [4.159, 5.312, 21.447], [5.426, 1.155, 12.155], [4.161, 6.678, 22.922], [3.767, 8.931, 15.61], [9.408, 9.447, 21.16], [4.16, 3.87, 22.974], [3.904, 0.196, 19.307], [5.91, 9.445, 21.159], [4.069, 9.432, 17.709], [6.453, 2.548, 14.141], [7.622, 5.52, 19.344], [0.658, 1.43, 22.927], [8.379, 8.501, 15.769], [9.152, 6.846, 18.845], [2.409, 2.725, 22.552], [2.54, 0.357, 17.114], [7.657, 9.122, 22.976], [0.656, 9.123, 22.977], [4.311, 7.894, 18.943], [2.405, 5.22, 17.561], [2.575, 6.639, 18.911], [2.408, 7.975, 22.553], [4.16, 9.12, 22.976], [0.659, 3.873, 22.979], [4.226, 5.392, 19.342], [7.659, 1.43, 22.926], [7.386, 7.946, 18.443], [4.158, 1.428, 22.921], [2.409, 4.198, 21.163], [9.408, 1.476, 20.969], [5.909, 7.974, 22.549], [9.408, 7.974, 22.549], [0.648, 1.175, 12.459], [6.77, 7.206, 13.944], [5.513, 5.134, 14.451], [9.803, 8.594, 18.222], [9.134, 0.124, 14.652], [0.742, 2.9, 18.873], [9.015, 3.173, 17.429], [6.012, 3.23, 16.874], [7.584, 2.675, 12.123], [2.322, 7.015, 15.652], [7.596, 1.089, 16.14], [7.63, 2.934, 15.922], [6.098, 8.677, 13.139], [5.846, 1.605, 18.67], [9.593, 5.656, 13.757], [4.048, 1.37, 14.496]]}, "structure_after_r2SCAN": {"cell_angstrom": [10.5, 10.5, 28.0], "elements": "Si Si Si Si O Si O O O O O O O O Si O Si O O O O Si Si O Si O Si Si O Si O Si O O Si O O Si Si O Si O O O Si O Si O O O O O O O O Si O O O Si O O O O O O Si O O O Si O O O O Hf Hf Hf O O Hf O Hf O Hf O O Hf O O Hf Hf O O Hf Hf O O Hf Hf O O O O Hf O O Hf O Hf O O Hf O O O O O O O Hf O O O O Hf Hf O O O O O Hf Hf O O O O O O O O Hf Hf Na O Na O Na O O O Na Na O Ta Ta Na O O", "tags": "1011010101001010100110011001000000101001000111001101111100101101010111101222222221111221111221211111112211122121212122121112112122111222121222221111111111111111", "positions_angstrom": [[5.361, 1.164, 13.762], [0.029, 0.477, 6.012], [4.839, 1.329, 10.628], [2.231, 2.267, 9.712], [0.359, 4.674, 5.373], [10.156, 3.528, 10.53], [9.82, 3.483, 7.395], [8.646, 0.769, 12.13], [0.684, 6.24, 7.582], [7.241, 8.993, 11.684], [0.181, 1.954, 5.36], [3.672, 9.9, 7.664], [10.19, 7.23, 9.904], [10.15, 7.222, 5.384], [4.514, 3.884, 9.293], [7.643, 7.976, 5.462], [10.341, 5.993, 8.936], [6.54, 6.491, 7.26], [8.519, 3.264, 5.092], [5.347, 0.203, 9.552], [1.721, 7.867, 11.384], [5.299, 6.483, 8.272], [2.772, 0.63, 7.062], [3.32, 4.044, 14.981], [8.541, 9.952, 11.291], [7.267, 3.893, 7.314], [9.726, 9.904, 8.533], [1.829, 3.431, 14.951], [4.418, 3.445, 7.763], [9.18, 8.419, 5.888], [9.658, 9.838, 5.212], [4.358, 3.107, 6.193], [4.987, 6.878, 5.181], [2.139, 1.494, 8.291], [10.084, 3.984, 13.739], [1.559, 10.446, 6.22], [2.435, 10.001, 12.653], [0.732, 6.16, 5.952], [6.57, 6.749, 5.671], [5.23, 8.022, 8.855], [3.713, 6.039, 5.844], [9.44, 8.628, 7.507], [3.912, 6.239, 7.448], [5.381, 2.809, 10.16], [4.443, 9.436, 9.024], [4.338, 8.174, 12.312], [8.556, 4.02, 8.269], [9.779, 0.637, 7.456], [6.004, 10.142, 14.061], [9.772, 3.695, 12.053], [2.232, 6.563, 5.451], [0.737, 2.301, 10.343], [5.266, 5.329, 9.422], [9.892, 9.083, 11.694], [8.735, 3.251, 9.703], [0.411, 8.442, 10.628], [7.074, 5.351, 5.021], [8.817, 5.601, 8.592], [9.017, 2.951, 14.425], [9.993, 3.36, 5.783], [0.419, 4.77, 9.824], [3.214, 1.404, 10.659], [3.708, 4.437, 5.496], [0.579, 9.568, 9.41], [3.584, 1.677, 6.104], [1.098, 2.925, 13.57], [7.146, 3.866, 5.689], [2.945, 3.748, 9.723], [3.353, 9.263, 10.176], [8.558, 10.1, 9.64], [2.981, 8.861, 11.686], [5.812, 2.971, 5.459], [3.646, 2.693, 18.304], [0.41, 6.498, 22.587], [7.413, 6.498, 22.58], [3.913, -0.121, 21.11], [5.662, 2.544, 22.21], [7.412, -0.119, 21.111], [5.662, 4.014, 20.817], [9.164, 6.543, 20.624], [9.161, 2.543, 22.217], [0.67, 9.582, 15.025], [0.458, 9.511, 17.047], [7.688, 0.22, 18.849], [8.317, 6.407, 15.008], [5.663, 6.542, 20.624], [9.163, 4.014, 20.826], [4.027, 4.121, 16.999], [1.831, 8.006, 17.408], [1.52, 2.632, 16.336], [2.54, 10.206, 14.707], [7.413, 5.129, 21.107], [7.408, 3.691, 22.637], [0.32, 5.58, 18.906], [0.413, 5.131, 21.113], [7.616, 9.579, 17.031], [9.383, 5.845, 16.723], [5.028, 5.833, 16.701], [0.201, 4.198, 17.248], [2.187, 1.483, 18.476], [0.623, 4.597, 15.102], [5.628, 9.725, 17.033], [2.159, 1.295, 20.628], [2.161, 9.267, 20.826], [9.307, 1.436, 18.49], [0.474, 0.128, 18.901], [7.268, 4.812, 15.298], [0.41, -0.119, 21.113], [5.664, 1.291, 20.627], [5.697, 6.444, 18.468], [2.158, 6.545, 20.629], [9.471, 0.336, 16.83], [3.912, 5.13, 21.108], [5.356, 1.012, 12.095], [3.914, 6.496, 22.583], [3.537, 8.714, 15.301], [9.161, 9.266, 20.821], [3.913, 3.689, 22.636], [3.643, 0.023, 18.971], [5.663, 9.263, 20.82], [3.823, 9.237, 17.419], [6.274, 2.456, 14.029], [7.386, 5.362, 18.994], [0.412, 1.249, 22.588], [8.175, 8.444, 15.399], [8.918, 6.678, 18.518], [2.162, 2.543, 22.213], [2.314, 0.149, 16.806], [7.411, 8.94, 22.638], [0.409, 8.941, 22.638], [4.067, 7.712, 18.654], [2.106, 5.148, 17.124], [2.332, 6.483, 18.58], [2.161, 7.794, 22.214], [3.913, 8.938, 22.637], [0.412, 3.691, 22.64], [3.957, 5.208, 18.971], [7.412, 1.248, 22.587], [7.158, 7.725, 18.005], [3.911, 1.247, 22.582], [2.162, 4.016, 20.824], [9.162, 1.294, 20.63], [5.662, 7.792, 22.21], [9.161, 7.792, 22.21], [0.535, 1.04, 12.316], [6.578, 6.997, 13.757], [5.282, 5.112, 14.371], [9.534, 8.444, 17.915], [9.038, 0.217, 14.483], [0.478, 2.752, 18.67], [8.819, 3.062, 17.23], [5.8, 3.145, 16.739], [7.667, 2.724, 12.266], [1.958, 6.746, 15.324], [7.334, 1.003, 15.996], [7.406, 2.856, 15.765], [6.041, 8.573, 13.056], [5.602, 1.392, 18.357], [9.475, 5.561, 13.663], [3.901, 1.207, 14.402]]}, "run_times": ["melt and quench of 2 cells with the learned potential PET-MAD, 64 runs (160 atoms): 1,994 to 6,026 s each on 4 vCPUs (AMD EPYC, Intel Xeon).", "r²SCAN relaxation, 127 runs (160 atoms): 106 to 1,113 s each on 16 vCPUs (AMD EPYC, Intel Xeon).", "HSE06 single point, 4 runs (160 atoms): 590 to 739 s each on 16 vCPUs (AMD EPYC, Intel Xeon)."]}